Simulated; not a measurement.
{"formula": "EuGaF6", "space_group": "Fm-3m", "property": "refractive index and optical absorption", "method": {"name": "r²SCAN by independent particles, moved to HSE06's gap, without excitons, local fields, phonons or spin–orbit coupling", "program": "dft", "known_error": "We have no test on magnets, and in our tests on 54 other crystals with direct gaps over 1.2 eV, it missed the refractive index measured below the gap by 3% on average."}, "notes": ["Spin–orbit coupling, which is left out, splits a partly filled f shell, and may change the gap and this spectrum markedly.", "The onsets share the error of HSE06's gap. We have no test on trivalent europium, whose empty 4f level may set the gap, and in our tests on three chalcogenides of divalent europium, whose gaps start from 4f levels, HSE06 was 1 to 1.5 eV narrower than the measured gap.", "The remaining notes are on the crystal's structure and ground state.", "r²SCAN puts Eu's filled 4f levels too high, which narrows the gap of a compound of divalent Eu or closes it, and its volume can be 5% too small. It also binds trivalent Eu too weakly, by about 0.6 eV for each Eu atom beyond its usual error, in our test against measurement.", "Beside the open 4f shell of trivalent Ce, Eu or Yb, the gap in r²SCAN usually opens at the 4f levels, and was 4 to 8 times too narrow in our tests on five oxides.", "r²SCAN can choose the wrong magnetic order, or give one to a crystal that really has none."], "caution": "Some of these results are doubtful; see the notes after them.", "values": {"refractive_index_at_long_wavelengths": 1.36, "electronic_permittivity": 1.85, "refractive_index_at_589_nm": 1.37, "abbe_number": 110, "onset_of_direct_absorption_at_1_per_μm_eV": 5.24, "onset_above_band_gap_eV": 0.13, "onset_of_direct_absorption_at_10_per_μm_eV": 7.82, "direct_absorption_at_589_nm_per_μm": 0, "efficiency_of_an_ideal_solar_cell_0.5_μm_thick_by_direct_absorption_percent": 0.0}, "structure": {"cell": {"a": 8.229}, "sites": [["Eu", "4a", 0, 0, 0], ["Ga", "4b", 0.5, 0.5, 0.5], ["F", "24e", 0.2707, 0, 0]], "relaxed_in": "r²SCAN", "starting_structure": "a calculated one from the Alexandria database"}, "ground_state": {"method": "r²SCAN", "program": "dft", "energy_above_hull_meV_per_atom": 58, "magnetic_order": "ferromagnetic", "kind_of_order_is_decided_in_this_method": false}, "notes_on_the_results": {"notes": ["Every transition is moved up by 4.30 eV, which makes the least direct gap 5.17 eV, as in HSE06. The band gap in HSE06 is 5.11 eV, and without phonons nothing is absorbed between the two.", "The transition across r²SCAN's least direct gap, at L, is forbidden or nearly so: its Kane energy 2|p|²/m is under 0.01 eV. No transition at that point up to 3.0 eV higher has a mean Kane energy of 1 eV.", "Up to 12 eV, the mean ε₂, smoothed by 0.1 eV, has peaks of 0.40 at 7.9 eV and 0.12 at 9.7 eV.", "The shift exceeds the gap that it corrects, so the strength of the absorption near the edge is uncertain. Where that absorption is strong, the index is uncertain too, even at long wavelengths. In a magnet one shift for all transitions is crude, and those within an ion's own shell, which colour many such crystals, are missing. Its magnetic order, with its orbitals, has less symmetry than the given structure, and so adds to any difference between polarisations. Domains, or warmth, would average that part out. r²SCAN misplaces the f levels of Eu, so the transitions from or to them are unreliable.", "The order of its spins splits polarisations that the given structure makes alike, so the spread of the onsets is unsure, and the birefringence may owe something to that order.", "The remaining notes are on the crystal's structure and ground state.", "Its Eu has a moment of about 6 μB, which marks it as trivalent, or nearly so. The real trivalent ion has no moment in its ground state, since its orbital moment, which is left out here, cancels its spin. r²SCAN also puts its one empty majority-spin 4f level at or just above the Fermi level, which closes any real gap or makes it far too narrow.", "The magnetic order is undecided, since the lowest states are too close to rank with confidence.", "A distortion to a lower symmetry strains the crystal by up to 1.4% and shifts atoms by up to 0.01 Å, which is averaged out in the structure that is given."]}, "run_times": {"this_property": ["HSE06 single point (8 atoms, 4×4×4 k-mesh, spin-polarised): 14 s on 16 vCPUs (Intel Xeon).", "r²SCAN single point with independent-particle optics (8 atoms, 7×7×7 k-mesh, 80 bands, k·p interpolation between the k-points, spin-polarised): 89 s on 4 vCPUs (Intel Xeon).", "r²SCAN single point with independent-particle optics (8 atoms, 7×7×7 k-mesh, 1 k-point for the optics, 24 empty bands, spin-polarised): 67 s on 4 vCPUs (Intel Xeon).", "Together these used 14 vCPU-minutes."]}}